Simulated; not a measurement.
{"material": "amorphous SiO₂/largely crystalline HfO₂ with an oxide layer of 75% La and 25% Ga", "family": "dipole layers between amorphous silica and largely crystalline hafnia", "design": {"dopant": "La", "codopant": "Ga", "share": 25}, "added_cations_1e14_per_cm2": {"Ga": 1.81, "La": 5.44}, "method": "Learned potentials made this structure. NEP89 quenched the two films, and PET-MAD relaxed them, and then, with every mass set to 25 u, melted the middle of the stack at 5000 K, held it at 3200 K for 4.5 ps, cooled it to 1400 K in 9 ps and then to 100 K, and relaxed it. r²SCAN at 500 eV (PAW, Γ point, dipole correction) then relaxed it for up to 12 steps, towards 0.12 eV/Å. Atoms tagged 0 stayed where the potentials put them, and those tagged 2 moved as one body. The undoped stacks' and crystalline oxides' values were calculated beforehand in the DFT code, with the same PAW files. A threshold shift is the vacuum step of a blank, which is the same stack with a layer of HfO₂, less this stack's.", "check_against_measurements": "This method missed its check: for six elements, differences between mean shifts were 0.32 V off, where 0.25 was allowed and predicting no change gives 0.44. That supports a large change's direction, and not its size. The other quantities are unchecked. No measured shift was compared for Ga.", "limits": "There is no silicon channel, gate metal or fixed charge, and the layer was put at the interface by hand. The potentials have no explicit long-range electrostatics. PET-MAD's energies favour large dipoles more than r²SCAN's do, so it probably exaggerates differences between layers. The slab's free faces can set its gap. The melt's height is fixed by an assumed volume for each oxide, which the added thickness mostly repeats.", "note": "This is one small glass. Its step scatters from glass to glass by 0.6 to 1.2 V, depending on the layer, so only the mean of many is a prediction. A state's shares are as the DFT code divides it among the atoms, and another division would give other shares.", "zero_of_the_shifts": "The blank only adds HfO₂ to HfO₂, which should shift nothing, yet its vacuum step lies 0.26 ± 0.05 V from that of the stack with no layer, for an unknown cause. So the zero of these shifts is unsure by about that much, and those from the blank were mostly more negative than the measured ones.", "threshold_shift_of_all_cells_V": {"mean": -0.557, "standard_error": 0.062, "cells": 128, "mean_from_the_stack_with_no_layer": -0.292}, "r2SCAN": {"vacuum_step_hafnia_less_silica_eV": -1.239, "slab_gap_eV": 3.618, "highest_filled_state_shares": {"Si": 0.03, "O": 0.94, "Hf": 0.02, "La": 0.01, "Ga": 0.0}, "lowest_empty_state_shares": {"Si": 0.0, "O": 0.38, "Hf": 0.55, "La": 0.0, "Ga": 0.07}, "threshold_shift_V": -0.782, "largest_force_left_eV_per_angstrom": 0.056, "dopants": {"Ga": {"effective_coordination_number": 3.4, "oxygen_bond_angstrom": 1.816, "share_of_its_oxygens_on_Si": 0.29, "share_of_its_oxygens_on_Hf": 0.86}, "La": {"effective_coordination_number": 5.03, "oxygen_bond_angstrom": 2.419, "share_of_its_oxygens_on_Si": 0.46, "share_of_its_oxygens_on_Hf": 0.65}}, "Si_O_Si_bridges": 41, "oxygens_on_one_Si": 14, "O_O_bonds": 0}, "structure_from_the_learned_potentials": {"cell_angstrom": [10.5, 10.5, 29.0], "elements": "Si O O Si O O Si O O O O O O O O O O O Si Si O Si O O O O Si Si O O Si O O Si Si O Si O Si Si O O O O Si Si O O O O O O O Si Si O O O Si Si Si O O Si O O O Si O O O Si O Hf Hf O Hf O O O Hf O O Hf O O O O O O Hf Hf Hf O O O O Hf O Hf Hf O O Hf Hf O O Hf O Hf Hf O Hf O Hf O Hf O O O O O Hf O O Hf O O O Hf O O O O O O O O O O O Hf O Hf La O O O O Ga O La La La O La O O La O O O Ga O", "tags": "11011001011100100110111101100100010001010000011110010010001101101000101011122212211221222112121122221112122112222112111122112212112121122122111211111111111111111111", "positions_angstrom": [[5.453, 10.071, 10.969], [3.408, 6.476, 10.024], [6.627, 9.704, 5.489], [1.46, 9.079, 11.984], [6.332, 6.079, 12.237], [6.718, 4.893, 7.683], [4.509, 2.993, 8.396], [5.838, 2.999, 9.338], [7.6, 8.615, 7.781], [1.788, 10.496, 12.702], [3.376, 5.583, 12.582], [6.655, 9.925, 9.892], [5.556, 5.339, 5.346], [1.045, 4.351, 6.007], [4.119, 9.91, 10.014], [8.348, 3.036, 8.346], [1.243, 9.675, 5.62], [7.408, 4.747, 10.285], [10.436, 6.625, 12.429], [0.204, 8.68, 6.397], [5.575, 9.098, 12.2], [6.63, 1.572, 12.605], [5.835, 6.561, 16.028], [1.148, 9.319, 10.435], [4.457, 6.346, 7.466], [5.506, 1.139, 11.485], [2.681, 6.576, 11.512], [7.862, 9.688, 6.566], [9.864, 2.401, 6.31], [10.028, 3.14, 10.678], [4.021, 10.445, 8.506], [7.293, 3.114, 5.898], [2.915, 6.08, 5.373], [0.57, 2.334, 9.8], [3.371, 5.82, 8.528], [4.822, 3.277, 6.817], [7.117, 3.914, 8.927], [6.098, 1.02, 14.074], [1.555, 5.878, 6.262], [7.473, 6.202, 11.124], [3.652, 4.265, 8.946], [3.831, 10.454, 5.385], [1.917, 5.953, 7.844], [3.85, 1.557, 8.595], [6.113, 4.17, 6.344], [1.961, 1.641, 12.494], [7.258, 7.344, 10.019], [8.974, 6.315, 11.752], [0.761, 2.307, 13.388], [1.891, 1.73, 6.238], [5.171, 9.845, 7.524], [1.851, 2.048, 10.888], [8.015, 0.734, 7.055], [0.844, 2.901, 6.743], [9.216, 9.152, 16.228], [9.223, 9.119, 5.888], [2.683, 10.059, 7.67], [0.941, 3.118, 8.356], [0.032, 9.755, 9.369], [7.658, 8.779, 9.398], [2.395, 0.167, 6.184], [2.754, 8.106, 12.037], [8.132, 1.28, 12.247], [8.362, 2.306, 6.876], [0.085, 0.864, 9.233], [4.749, 7.971, 5.467], [0.517, 7.113, 6.005], [4.431, 6.442, 5.851], [9.115, 9.222, 9.914], [0.293, 8.938, 8.004], [2.269, 1.193, 15.563], [5.069, 9.499, 5.925], [0.02, 10.191, 16.046], [8.601, 5.468, 19.519], [0.157, 0.286, 18.321], [3.681, 9.094, 21.835], [4.798, 7.345, 22.123], [6.164, 0.342, 23.596], [9.976, 1.954, 17.373], [3.68, 5.599, 21.835], [4.796, 0.344, 22.121], [7.482, 3.658, 19.234], [8.445, 4.737, 15.459], [7.462, 9.088, 23.224], [3.681, 2.096, 21.833], [9.121, 9.363, 17.877], [8.932, 5.591, 21.835], [6.208, 2.088, 21.637], [8.606, 0.338, 23.646], [4.034, 5.83, 17.815], [0.396, 3.558, 18.286], [2.213, 9.092, 23.228], [3.25, 5.626, 19.61], [3.357, 3.846, 23.647], [8.995, 7.404, 20.031], [1.416, 1.735, 18.982], [8.606, 3.836, 23.645], [4.796, 3.847, 22.121], [8.611, 7.34, 23.652], [7.458, 2.087, 23.222], [3.061, 8.846, 19.633], [8.962, 1.941, 14.789], [7.03, 6.006, 18.435], [2.211, 2.094, 23.223], [5.549, 7.204, 17.902], [0.915, 3.845, 23.597], [8.933, 9.088, 21.834], [10.159, 5.767, 15.807], [4.416, 3.847, 20.095], [10.05, 7.34, 22.127], [10.046, 3.839, 22.122], [0.962, 9.083, 21.644], [7.461, 5.589, 23.224], [4.154, 0.306, 19.933], [5.441, 0.226, 17.893], [3.362, 7.347, 23.654], [0.366, 1.948, 15.438], [6.607, 8.912, 18.337], [1.53, 6.72, 16.044], [1.694, 9.578, 18.34], [6.209, 9.086, 21.64], [6.169, 7.34, 23.597], [3.299, 2.245, 19.49], [4.693, 10.436, 15.987], [6.165, 3.843, 23.595], [2.21, 5.595, 23.227], [0.769, 3.832, 16.128], [0.958, 2.088, 21.639], [9.947, 3.908, 20.039], [4.17, 1.694, 15.077], [6.209, 5.59, 21.639], [3.843, 7.848, 14.774], [0.959, 5.588, 21.641], [9.8, 5.304, 17.896], [9.392, 7.622, 15.85], [3.357, 0.346, 23.646], [8.93, 2.087, 21.831], [1.1, 6.183, 11.361], [0.919, 7.339, 23.602], [0.915, 0.344, 23.597], [4.109, 8.846, 17.903], [8.107, 9.222, 19.656], [2.046, 7.174, 19.689], [10.047, 0.339, 22.122], [6.764, 4.128, 16.736], [2.202, 4.08, 18.873], [6.733, 1.516, 16.867], [6.998, 0.546, 19.508], [4.703, 3.537, 15.453], [7.533, 0.961, 15.334], [4.624, 7.323, 19.992], [3.375, 5.652, 15.409], [4.857, 4.102, 11.723], [2.456, 9.102, 16.028], [0.238, 8.229, 12.706], [9.097, 3.363, 12.725], [3.405, 2.111, 13.124], [9.629, 0.161, 20.022], [5.964, 8.116, 14.187], [6.542, 3.206, 12.778], [7.883, 9.654, 15.438], [10.479, 5.684, 13.73], [7.438, 2.152, 20.121], [4.268, 1.895, 17.856]]}, "structure_after_r2SCAN": {"cell_angstrom": [10.5, 10.5, 29.0], "elements": "Si O O Si O O Si O O O O O O O O O O O Si Si O Si O O O O Si Si O O Si O O Si Si O Si O Si Si O O O O Si Si O O O O O O O Si Si O O O Si Si Si O O Si O O O Si O O O Si O Hf Hf O Hf O O O Hf O O Hf O O O O O O Hf Hf Hf O O O O Hf O Hf Hf O O Hf Hf O O Hf O Hf Hf O Hf O Hf O Hf O O O O O Hf O O Hf O O O Hf O O O O O O O O O O O Hf O Hf La O O O O Ga O La La La O La O O La O O O Ga O", "tags": "11011001011100100110111101100100010001010000011110010010001101101000101011122212211221222112121122221112122112222112111122112212112121122122111211111111111111111111", "positions_angstrom": [[5.415, 10.054, 10.93], [3.447, 6.522, 9.978], [6.627, 9.704, 5.489], [1.462, 9.031, 11.93], [6.291, 6.051, 12.19], [6.718, 4.893, 7.683], [4.509, 2.993, 8.396], [5.836, 3.002, 9.334], [7.6, 8.615, 7.781], [1.818, 10.439, 12.639], [3.273, 5.458, 12.434], [6.628, 9.916, 9.866], [5.556, 5.339, 5.346], [1.045, 4.351, 6.007], [4.081, 9.873, 9.995], [8.348, 3.036, 8.346], [1.243, 9.675, 5.62], [7.451, 4.74, 10.264], [10.451, 6.586, 12.301], [0.204, 8.68, 6.397], [5.535, 9.096, 12.164], [6.595, 1.529, 12.507], [5.898, 6.191, 15.758], [1.149, 9.293, 10.391], [4.457, 6.346, 7.466], [5.438, 1.136, 11.402], [2.655, 6.548, 11.417], [7.862, 9.688, 6.566], [9.864, 2.401, 6.31], [10.06, 3.158, 10.644], [4.021, 10.445, 8.506], [7.293, 3.114, 5.898], [2.915, 6.08, 5.373], [0.575, 2.323, 9.78], [3.371, 5.82, 8.528], [4.822, 3.277, 6.817], [7.117, 3.914, 8.927], [6.042, 0.975, 13.955], [1.555, 5.878, 6.262], [7.445, 6.177, 11.097], [3.652, 4.265, 8.946], [3.831, 10.454, 5.385], [1.917, 5.953, 7.844], [3.85, 1.557, 8.595], [6.113, 4.17, 6.344], [1.97, 1.582, 12.416], [7.239, 7.339, 10.008], [8.938, 6.317, 11.753], [0.713, 2.209, 13.245], [1.891, 1.73, 6.238], [5.171, 9.845, 7.524], [1.886, 2.007, 10.819], [8.015, 0.734, 7.055], [0.844, 2.901, 6.743], [9.167, 8.885, 15.91], [9.223, 9.119, 5.888], [2.683, 10.059, 7.67], [0.941, 3.118, 8.356], [0.015, 9.753, 9.362], [7.642, 8.773, 9.396], [2.395, 0.167, 6.184], [2.75, 8.051, 12.017], [8.077, 1.208, 12.118], [8.362, 2.306, 6.876], [0.069, 0.857, 9.214], [4.749, 7.971, 5.467], [0.517, 7.113, 6.005], [4.431, 6.442, 5.851], [9.1, 9.218, 9.911], [0.293, 8.938, 8.004], [2.224, 0.914, 15.349], [5.069, 9.499, 5.925], [-0.036, 9.924, 15.752], [8.511, 5.127, 19.22], [0.108, -0.022, 18.01], [3.637, 8.749, 21.491], [4.754, 7.001, 21.779], [6.12, -0.002, 23.252], [9.904, 1.669, 17.125], [3.636, 5.255, 21.491], [4.752, -0.0, 21.777], [7.416, 3.331, 18.928], [8.523, 4.525, 14.924], [7.418, 8.744, 22.88], [3.637, 1.752, 21.489], [9.08, 9.036, 17.557], [8.888, 5.247, 21.491], [6.164, 1.744, 21.293], [8.562, -0.006, 23.302], [3.953, 5.539, 17.488], [0.34, 3.26, 17.973], [2.169, 8.748, 22.884], [3.217, 5.281, 19.284], [3.313, 3.502, 23.303], [8.963, 7.062, 19.707], [1.36, 1.428, 18.672], [8.562, 3.492, 23.301], [4.752, 3.503, 21.777], [8.567, 6.996, 23.308], [7.414, 1.743, 22.878], [2.98, 8.49, 19.326], [8.89, 1.736, 14.651], [6.93, 5.675, 18.179], [2.167, 1.75, 22.879], [5.49, 6.866, 17.582], [0.871, 3.5, 23.253], [8.889, 8.744, 21.49], [10.17, 5.551, 15.55], [4.379, 3.49, 19.74], [10.006, 6.996, 21.783], [10.002, 3.495, 21.778], [0.918, 8.739, 21.3], [7.417, 5.245, 22.88], [4.15, 0.002, 19.565], [5.388, -0.172, 17.645], [3.318, 7.002, 23.31], [0.324, 1.665, 15.194], [6.569, 8.573, 17.996], [1.469, 6.484, 15.894], [1.64, 9.271, 18.064], [6.165, 8.742, 21.296], [6.125, 6.996, 23.253], [3.248, 1.916, 19.099], [4.712, 10.046, 15.702], [6.121, 3.499, 23.251], [2.166, 5.251, 22.883], [0.748, 3.566, 15.877], [0.914, 1.744, 21.295], [9.893, 3.598, 19.712], [4.175, 1.452, 15.123], [6.165, 5.246, 21.295], [3.817, 7.455, 14.627], [0.915, 5.244, 21.297], [9.632, 4.951, 17.542], [9.321, 7.364, 15.499], [3.313, 0.002, 23.302], [8.886, 1.743, 21.487], [1.069, 6.247, 11.151], [0.875, 6.995, 23.258], [0.871, 0.0, 23.253], [4.052, 8.508, 17.624], [8.076, 8.869, 19.319], [1.995, 6.822, 19.372], [10.003, -0.006, 21.778], [6.845, 3.94, 16.312], [2.168, 3.751, 18.535], [6.597, 1.234, 16.663], [6.947, 0.177, 19.217], [4.726, 3.344, 15.312], [7.475, 0.724, 15.149], [4.575, 6.976, 19.674], [3.249, 5.298, 15.15], [4.69, 3.857, 11.693], [2.427, 8.806, 15.732], [0.239, 8.185, 12.66], [9.043, 3.337, 12.669], [3.375, 2.1, 13.075], [9.578, -0.181, 19.693], [5.942, 7.848, 13.988], [6.508, 3.164, 12.674], [7.831, 9.42, 15.156], [10.655, 5.559, 13.517], [7.381, 1.805, 19.756], [4.077, 1.491, 17.387]]}, "run_times": ["melt and quench of 2 cells with the learned potential PET-MAD, 64 runs (164 atoms): 2,234 to 7,259 s each on 4 vCPUs (AMD EPYC, Intel Xeon).", "r²SCAN relaxation, 128 runs (164 atoms): 120 to 1,363 s each on 16 vCPUs (AMD EPYC, Intel Xeon).", "HSE06 single point, 4 runs (164 atoms): 431 to 812 s each on 16 vCPUs (AMD EPYC, Intel Xeon)."]}